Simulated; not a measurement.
{"formula": "CaLa2YSb4", "space_group": "P2/m", "property": "orbital make-up of the electronic states", "method": {"name": "r²SCAN+rVV10, with Löwdin's projections of the states", "program": "our DFT code", "known_error": "In our tests on 61 crystals, our DFT code and VASP agreed within 0.05 eV on a centre and 1 point on a share nine times in ten, but another choice of orbitals often changes a share by 10 to 60% of itself, and typically moves a centre by 0.1 eV, or by 0.3 for an early metal's d and 0.7 for a metal's p."}, "notes": ["Our DFT code projects the states on free atoms' orbitals, made orthogonal by Löwdin's method, and our own script averages over energy, so counts and shares are approximate.", "A shell's centre is the mean energy of the middle 80% of its filled states, over all its element's atoms, and its marks are the means around their 10% and 90% points. Its count includes its share of the bonds, so a formally empty shell has one too.", "Energies are from the Fermi level, and states are counted down to −12 eV, or −17 for La 5d, Y 4d, Sb 5s and Sb 5p. A shell may have gaps between its marks, so its centre is a mean and needn't be a level. Weight in a distant band can pull a mark far out, and the centre too.", "Densities of states are of both spins, and are converged to about 5%, except beside narrow peaks and in dips. Those at the Fermi level are averaged over about 0.1 eV, so beside a steep edge they take in its tail.", "The rest of the states lies in shells that aren't named, such as most elements' outer s, or in no orbital, as between the atoms. Most metals' empty p shells aren't projected on, so their neighbours' counts and shares take in part of that weight.", "The empty d shell of Ca is projected on for the shares, and not for the counts.", "The d shells of Ca, La and Y are wide enough to take in part of the neighbours' states, so their weight in the filled states and at the Fermi level can be too high.", "The f shell of La is empty in the free atom, so its count is mixed in from other states, and its weight in the filled states and at the Fermi level depends much on the projection.", "These states are calculated without spin–orbit coupling, which would split Sb 5p."], "values": {"filled_shells": {"La 5d": {"electrons_per_atom": 2.0, "centre_eV": null, "lower_mark_eV": null, "upper_mark_eV": -0.5}, "La 4f": {"electrons_per_atom": 0.2, "centre_eV": -0.74, "lower_mark_eV": -3.5, "upper_mark_eV": -0.1}, "Y 4d": {"electrons_per_atom": 1.9, "centre_eV": null, "lower_mark_eV": null, "upper_mark_eV": -0.5}, "Sb 5s": {"electrons_per_atom": 1.6, "centre_eV": -8.14, "lower_mark_eV": -8.6, "upper_mark_eV": -7.5}, "Sb 5p": {"electrons_per_atom": 4.0, "centre_eV": -1.27, "lower_mark_eV": -2.5, "upper_mark_eV": -0.3}}, "states_at_the_fermi_level_per_eV_per_atom": 0.5, "mean_states_per_eV_per_atom_in_ranges_from_the_fermi_level": {"−1.5 to 0 eV": 1.26, "−0.3 to 0 eV": 0.9, "0 to 0.3 eV": 0.29, "0 to 1.5 eV": 0.16}, "shares_at_the_fermi_level_percent": {"Sb 5p": 69, "La 5d": 11, "Ca 3d": 7, "La 4f": 5, "Y 4d": 5, "the rest": 2}, "states_at_the_fermi_level_per_eV_per_atom_of_its_element": {"Ca 3d": 0.29, "La 5d": 0.22, "La 4f": 0.099, "Y 4d": 0.19, "Sb 5s": 0.003, "Sb 5p": 0.69}}, "structure": {"cell": {"a": 7.755, "b": 4.545, "c": 7.906, "beta": 109.7}, "sites": [["Ca", "1a", 0, 0, 0], ["La", "1e", 0.5, 0.5, 0], ["La", "1g", 0.5, 0, 0.5], ["Y", "1f", 0, 0.5, 0.5], ["Sb", "2m", 0.2388, 0, 0.7421], ["Sb", "2n", 0.2419, 0.5, 0.2522]], "relaxed_in": "r²SCAN+rVV10", "starting_structure": "a calculated one from the Alexandria database"}, "ground_state": {"method": "r²SCAN+rVV10", "program": "our DFT code", "energy_above_hull_meV_per_atom": 66, "magnetic_order": "none"}, "notes_on_the_results": {"notes": ["Part of La 5d lies far down, among the s bands, which pull its lower mark down to −7.1 eV, and can pull its centre too, which comes out at −1.77 eV, so neither is given as a value.", "Part of Y 4d lies far down, among the s bands, which pull its lower mark down to −6.9 eV, and can pull its centre too, which comes out at −1.69 eV, so neither is given as a value.", "Within 1.5 eV of the Fermi level the density of states, per eV and atom and averaged over about 0.1 eV, is highest (1.64) at −0.90 eV. It stays above half of that from −1.53 to −0.08 eV, which reaches beyond those 1.5 eV. Within 1.5 eV of the Fermi level it is lowest (0.044) at +0.70 eV."]}, "run_times": {"this_property": ["Our DFT code, r²SCAN+rVV10 single point with density of states, 2 runs (8 atoms, 200 k-points, 1,215-point k-mesh for the density of states): 44 to 47 s each on 16 vCPUs (AMD EPYC).", "Of these, the runs added for the analysis of the shells (methods run: r²SCAN+rVV10) used 13 vCPU-minutes.", "Of these, the runs added for the analysis of the Fermi level (methods run: r²SCAN+rVV10) used 12 vCPU-minutes.", "A calculation may also rest on runs that weren't added for it."]}}